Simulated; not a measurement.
{"formula": "Ca3Ag5Al6", "space_group": "Pmmn", "property": "plasma frequency and Fermi velocity", "method": {"name": "r²SCAN", "program": "The DFT code and BoltzTraP2 26.3.1", "known_error": "In our tests on 28 metals, its plasma frequencies missed the measured ones by 13% in the median and were mostly too high, most of all in the magnets Fe and FeSn, at 1.7 and 2.6 times the measured."}, "notes": ["BoltzTraP2 interpolated the bands from 1155 irreducible k-points. The sums over the Fermi surface are at 300 K, without spin–orbit coupling. The plasma frequency is Drude's, unscreened. All electrons are taken to have one mean free path λ, which isn't calculated. Correlations that make electrons heavier are left out."], "structure": {"origin_choice": 2, "cell": {"a": 4.389, "b": 13.018, "c": 9.832}, "sites": [["Ca", "2a", 0.25, 0.25, 0.2388], ["Ca", "4e", 0.25, 0.5565, 0.258], ["Ag", "2a", 0.25, 0.25, 0.7038], ["Ag", "4e", 0.25, 0.1365, 0.9582], ["Ag", "4e", 0.25, 0.5899, 0.6412], ["Al", "2b", 0.25, 0.75, 0.0646], ["Al", "2b", 0.25, 0.75, 0.4731], ["Al", "4e", 0.25, 0.1018, 0.511], ["Al", "4e", 0.25, 0.567, 0.9195]], "relaxed_in": "r²SCAN", "starting_structure": "a calculated one from the Alexandria database"}, "values": {"plasma_frequency_eV": 4.05, "rms_fermi_velocity_1e5_m_per_s": 5.79, "resistivity_times_mean_free_path_1e-16_ohm_m2": 18.6, "lowest_plasma_frequency_eV": 2.69, "highest_plasma_frequency_eV": 5.14, "resistivity_times_mean_free_path_along_best_axis_1e-16_ohm_m2": 11.8, "resistivity_times_mean_free_path_along_worst_axis_1e-16_ohm_m2": 36.8}, "ground_state": {"method": "r²SCAN", "program": "dft", "energy_above_hull_meV_per_atom": 23, "magnetic_order": "none"}, "notes_on_the_results": {"notes": ["The plasma frequency is 5.14 eV along a, 3.96 along b and 2.69 along c, with a root mean square of 4.05. On their own k-mesh, these sums have 0.38 states per eV and atom at the Fermi level.", "The resistivity times λ is 11.8 × 10⁻¹⁶ Ω m² along a, 20.2 along b and 36.8 along c, with a harmonic mean of 18.6."]}, "run_times": {"this_property": ["r²SCAN single point with band energies, 10 runs (28 atoms, 84 k-points): from 36 s (bands at 36 k-points) to 4.1 min (bands at 578 k-points) on 16 vCPUs, summing to 16 min.", "BoltzTraP2, band interpolation and Boltzmann transport, 5 runs (28 atoms, 16 bands): from 4 s (36 irreducible k-points) to 12 s (1,155 irreducible k-points) on 4 vCPUs (AMD EPYC), summing to 31 s.", "Together these used 4.3 vCPU-hours."]}}